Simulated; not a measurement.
{"formula": "B4C", "space_group": "Cm", "property": "an insulator's quasiparticle gap, as photoemission measures it", "method": {"name": "a repeat of G₀W₀, starting from the crystal as relaxed in r²SCAN", "program": "VASP 6.6.1", "settings": {"start": "r²SCAN"}, "as_run": ["G₀W₀ was repeated only on a coarser k-mesh and with the smaller bases, with no estimate of the repeat's own error. The corrections for finer meshes and for the largest basis are our DFT code's in both results, and are unchecked."], "by_quantity": ["band gap, least direct gap: G₀W₀ from r²SCAN"], "the_first_calculation_in_general": "One step of many-body perturbation theory corrects a starting functional's band edges for screened exchange and correlation. Excitons, phonons and spin–orbit coupling, which usually lower absorption edges, are left out. Started from r²SCAN it averaged 0.1 eV above 24 simple solids' measured gaps, and started from HSE06 0.3, scattering by 0.2. From r²SCAN, shallow filled d levels left gaps too narrow, by 1.4 eV in CuCl and 0.5 in ZnO, probably partly because our basis is incomplete. Our DFT code calculates the quasiparticle levels. Our own scripts extrapolate them in plane waves and k-points, interpolate the corrections onto the crystal's denser bands, and for heavy atoms may estimate spin–orbit coupling from its effect in r²SCAN.", "caveats": ["Real boron carbide has mostly B₁₁C icosahedra and C–B–C chains, and is rhombohedral because the C takes different places in different icosahedra. In this ordered monoclinic model it always takes the same."]}, "notes": ["VASP repeated G₀W₀ from r²SCAN on the ground state's structure, with its own PAW files, on 32 k-points. VASP also repeated the runs that extrapolate the basis, up to a cutoff of 260 eV in the screening, on a coarse mesh. The corrections for finer meshes and higher cutoffs are our DFT code's."], "caution": "Some of these results are doubtful; see the notes after them.", "values": {"band_gap_by_G₀W₀_from_r²SCAN_in_eV": 4.06, "least_direct_gap_by_G₀W₀_from_r²SCAN_in_eV": 4.41, "excess_of_the_least_direct_gap_over_the_band_gap_by_G₀W₀_from_r²SCAN_in_eV": 0.36}, "structure": {"cell": {"a": 8.753, "b": 5.594, "c": 5.045, "beta": 118.8}, "sites": [["B", "2a", 0, 0, 0], ["B", "2a", 0.1852, 0, 0.6568], ["B", "2a", 0.3834, 0, 0.6312], ["B", "2a", 0.6939, 0, 0.8083], ["B", "4b", 0.0249, 0.1625, 0.324], ["B", "4b", 0.1327, 0.2568, 0.1185], ["B", "4b", 0.2509, 0.2543, 0.5141], ["B", "4b", 0.3566, 0.161, 0.304], ["C", "2a", 0.1965, 0, 0.9944], ["C", "2a", 0.5729, 0, 0.9232], ["C", "2a", 0.8177, 0, 0.701]], "relaxed_in": "r²SCAN", "starting_structure": "a calculated one from the Materials Project"}, "notes_on_the_results": {"notes": ["Band gap by G₀W₀: 4.06 eV with VASP's runs in place of those of our DFT code, against 4.04 from our DFT code alone. The least direct gap is 4.41 eV, against 4.39.", "G₀W₀ was repeated only on a coarser k-mesh and with the smaller bases, with no estimate of the repeat's own error. The corrections for finer meshes and for the largest basis are our DFT code's in both results, and are unchecked."]}, "run_times": {"this_calculation": ["VASP, G₀W₀@r²SCAN quasiparticle energies with their ground state, 4 runs (15 atoms): from 34 s (4 k-points, 272 bands, 100 eV screening cutoff) to 6.9 min (32 k-points, 272 bands, 100 eV screening cutoff) on 16 vCPUs, summing to 12 min."]}}